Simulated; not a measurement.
{"step": "AlH3(N(CH3)3)* → AlH2(N(CH3)3)* + H*", "covered_by": "acac*, 2 in the cell, or 1.1 a nm²", "abbreviations": {"acac": "acetylacetonate, C5H7O2"}, "face": "θ-CuAl₂(001)", "about": "Part of a network of reactions for the thermal atomic layer deposition of CuAl2 on itself. The slab was cut from the crystal at rev-vdW-DF2's lattice (a = 6.044, c = 4.870 Å), and is 7.1 Å thick, with its lowest 55% of atoms held and Al outermost. In rev-vdW-DF2 it had the lowest surface energy of 29 endings of 9 low-index faces that aren't polar, each in its smallest cell, at chemical potentials midway between those of the film's equilibria with its two neighbouring solids. In rev-vdW-DF2's tests of this slab with Cl, CO and an adatom, a finer k-mesh than the energies' moved an energy of adsorption by up to 0.07 eV (5.8%), a wider cell (where the site was the same) by 0.02 eV (1.8%), and more held layers by 0.10 eV (8.0%), where the percentages are of those energies' mean size. The film is taken to be this form of the crystal, though it may grow in another, or be amorphous.", "method": "Plane-wave PAW DFT in our DFT code. rev-vdW-DF2 made the structures and vibrations, from starts that learned potentials proposed, and r²SCAN+rVV10, optB88-vdW and RPBE are single points on those structures. optB88-vdW is close kin to rev-vdW-DF2, so their agreement shows little. RPBE has no dispersion, so it binds large fragments too weakly, to the slab and to each other. A star marks what is adsorbed. Energies are electronic, with no zero-point energy unless they say so. PET-MAD ran with D3 dispersion. The slab is Al80Cu30, with its lowest 60 atoms held, in a cell of 1.83 nm² by 25 Å, with a dipole correction. Its k-mesh is 2×2 shifted for structures and 3×3 for energies, which are extrapolated from a Gaussian smearing of 0.2 eV. Each energy had a search for lower electronic states. rev-vdW-DF2's also tested for a magnet, and the other methods have spin only where it found one. In a bond or a structure the slab's atoms are marked (s) and the layer's (l), and z is from the slab's highest atom under the layer alone. Atoms count as bonded within 1.22 times the sum of their covalent radii plus 0.1 Å, and hollows of different stacking aren't told apart. Wavenumbers are with the slab held still, so by the reduced mass the stretch of a bond to one of its atoms is too low, by up to about half where that atom is much the lighter. The layer is held still too, so the stretch of a heavy atom's bond to one of its light atoms can be several times too low. The layer's copies are spectators, and whatever the equation names is added to them. Every structure has that same count, which stay whole on the slab but are arranged anew, and its energy is taken against the layer alone, as its own search arranged it, which needn't be the lowest way. What is added can squeeze the spectators into the rest of a small cell, which can cost more than on a wide face at this coverage. Only a metal atom that is added, bare or in a complex, may bond to spectators, and not if one of its ligands is their like. Any other bond to one counts as another species, and so as another step. Whether such a layer would form, or last at a process's temperature, isn't tested here. Each reactant and product is at its lowest found, in a cell of its own with the whole layer. But AlH3(N(CH3)3)* was sought by landing the free molecule, so a lower form may lie behind a barrier. A path may pass through such a form, and the values still count from the given one.", "the_layer_alone_in_rev-vdW-DF2": {"copies_by_their_bonds": {"C to 1 Al; O to 1 Al; O to 2 Al": 1, "C to 1 Al; O to 2 Al (×2)": 1}}, "search": "The learned potential PET-MAD began 18 scans and 40 guesses with the bonds half made, tried tops in 112 further arrangements of the spectators, and refined the lowest. DFT tried 3 of its lowest paths, and a lower one may exist. Moves between sites, of the spectators too, are taken to be faster than the step.", "known_errors": ["Against 15 barriers of small molecules on Ru, Rh, Ir and NiAl, derived from measurements (three are those of functionals that match molecular beams, one of them RPBE), the mean absolute error was 0.41 eV (46% of the mean size) in rev-vdW-DF2, 0.50 (55%) in r²SCAN+rVV10, 0.35 (39%) in optB88-vdW and 0.16 (18%) in RPBE. On average rev-vdW-DF2 put the 7 from the gas 0.56 eV (77%) too low, the 5 splittings on the surface 0.29 eV (31%) too low and the 3 recombinations 0.28 eV (22%) too high. In rev-vdW-DF2, 29 differences between them of over 0.2 eV (0.87 on average) were 58% off, and 86% had the right sign. So rev-vdW-DF2 missed our pass mark (0.2 eV and 25%, with differences under 50% off and 85% right in sign). RPBE met it. Trends between faces are barely tested. No measured case had a halogen, a precursor or a large ligand, or was on Mo or a silicide.", "In all 26 whole reactions that were checked against tabulated enthalpies (of metal halides, carbonyls and RuO₄), all four methods put the way from the gaseous precursor to the film too far uphill, by a mean 1.6 to 1.9 eV a molecule (47% to 57% of the mean size). Their spread doesn't show this error, and how it's shared among the steps is unknown.", "That check is of clean faces. Among spectators only two values were checked, water's binding among O on Ru and CO's barrier to burning among O on Rh (with 0.44 of a layer, against the measured 0.5), and the mean absolute error was 0.18 eV (20% of the mean size) in rev-vdW-DF2, 0.33 (37%) in r²SCAN+rVV10, 0.18 (21%) in optB88-vdW and 0.27 (30%) in RPBE. These are too few for a pass.", "A lower arrangement may exist. A fragment that is no step's reactant has seldom had such a start.", "Of 161 random states and tops on covered faces, a search twice as long from another seed found one lower by over 0.1 eV for 29 (18%), by 1.12 eV at most, and only a higher one for 25. It found one for 1 of the 2 that had none.", "In 14 random cases with no spin in the narrower cells, VASP's r²SCAN+rVV10 gave the saddles' heights over their two ends within 0.008 eV of this program's on average (1.0% of their mean size), and 0.04 eV at worst."], "outcome": "The top is a saddle that was converged on DFT's forces, with a negative curvature along its mode. DFT relaxations from its two sides gave the structures before and after it. Those could stop at 0.05 eV/Å, so either may be a shelf and no true minimum.", "top_above_the_reactants_eV": {"covered": {"rev-vdW-DF2": 0.56, "r²SCAN+rVV10": 0.52, "optB88-vdW": 0.62, "RPBE": 0.6, "range": "0.10 eV, 17% of their mean size (0.10 eV without RPBE)"}, "clean": {"rev-vdW-DF2": 0.65, "r²SCAN+rVV10": 0.64, "optB88-vdW": 0.69, "RPBE": 0.66}}, "top_above_the_free_molecule_eV": {"covered": {"rev-vdW-DF2": -1.09, "r²SCAN+rVV10": -1.34, "optB88-vdW": -1.04, "RPBE": -0.18, "range": "1.16 eV, 127% of their mean size (0.30 eV without RPBE)", "signs": "agree"}, "clean": {"rev-vdW-DF2": -1.1, "r²SCAN+rVV10": -1.36, "optB88-vdW": -1.04, "RPBE": -0.39}}, "rise_of_the_top_from_the_clean_face_eV": {"rev-vdW-DF2": 0.01, "r²SCAN+rVV10": 0.02, "optB88-vdW": -0.01, "RPBE": 0.2, "range": "0.21 eV, of values near zero (0.03 eV without RPBE)", "signs": "too near zero to tell"}, "entrance": "PET-MAD pressed the molecule through the layer onto the slab and lifted it off in several ways, and DFT relaxed only the highest point of the lowest one or two, with the height of its centre held and springs that keep its bonds from stretching far, which can raise it. A point whose layer then moved by over 0.8 Å is passed over, so the easiest way in may be lower. It lay 3.6 Å from the slab, and at -0.41 eV against the free molecule in rev-vdW-DF2. So no clear barrier over the gas was seen, but the potential may hide one further in. The layer moved by up to 0.6 Å in that relaxation, so a point further in may lie higher.", "rates": {"about": "By transition-state theory, at kT/h over the highest in free energy of the top and the two sides, with no tunnelling, diffusion or count of equivalent paths. Where two fragments meet, a constant is per site, and is to be multiplied by both coverages. The adsorbate's atoms vibrate harmonically on a rigid slab, with imaginary modes and those under 50 cm⁻¹ raised to that, which understates the entropy of what is loosely bound. They leave out the layer's own vibrations and the entropy of its arrangements. The products apart have no energy here, so no rise to them is counted.", "°C": [200, 300, 400], "forward": {"rev-vdW-DF2_zero_point_change_to_the_top_eV": -0.07, "rev-vdW-DF2_prefactor_over_the_top_at_300_°C_per_s": "1.4e+13", "log10_rate_constant_per_s": {"rev-vdW-DF2": [7.9, 8.9, 9.6], "r²SCAN+rVV10": [8.3, 9.2, 9.9], "optB88-vdW": [7.2, 8.3, 9.1], "RPBE": [7.5, 8.5, 9.3], "range": [1.1, 0.9, 0.8], "range_without_RPBE": [1.1, 0.9, 0.8]}}, "from_the_gas": {"about": "Of an ideal gas that is trapped at every collision, and then either leaves or takes this step, on 15 sites a nm². It assumes a free way to where the path begins, which may be a ready hole in the layer, so the real chance may be orders of magnitude lower.", "collisions_per_site_and_s_at_10_Pa": [8600.0, 7800.0, 7200.0], "log10_chance_per_collision_if_the_way_in_is_free": {"rev-vdW-DF2": [0.0, 0.0, 0.0], "r²SCAN+rVV10": [0.0, 0.0, 0.0], "optB88-vdW": [0.0, 0.0, 0.0], "RPBE": [-2.8, -3.0, -3.2], "range": [2.8, 3.0, 3.2], "range_without_RPBE": [0.0, 0.0, 0.0]}}}, "in_rev-vdW-DF2": {"apart": {"AlH3(N(CH3)3)*": "Al to 4 Al and 1 Cu; H to 1 Al (×3)"}, "along_the_path": {"before": {"eV_against_the_top_on_the_structures_mesh": -0.44, "parting_Al1–H15_Å": 1.82, "bonded": "Al to 4 Al and 1 Cu; H to 1 Al (×3)"}, "top": {"eV_against_the_top_on_the_structures_mesh": 0.0, "parting_Al1–H15_Å": 2.63, "bonded": "Al to 4 Al and 1 Cu; H to 2 Al; H to 1 Al (×2)"}, "after": {"eV_against_the_top_on_the_structures_mesh": -0.26, "parting_Al1–H15_Å": 3.14, "bonded": "Al to 4 Al and 1 Cu; H to 2 Al; H to 1 Al (×2)"}}, "at_the_top": {"bonds_to_the_slab_Å": {"Al1–Cu(s)": [2.51], "Al1–Al(s)": [2.73, 2.77, 2.77, 2.77], "H15–Al(s)": [1.82, 1.92], "H16–Al(s)": [1.78], "H17–Al(s)": [1.76]}, "own_bonds_Å": {"Al1–N6": 2.11, "C2–N6": 1.48, "N6–C7": 1.48, "N6–C11": 1.48, "Al1–H16": 1.78, "Al1–H17": 1.74}, "bader_charge_e": -0.97, "bader_charges_e": {"Al1": 1.52, "C2": 0.28, "N6": -1.12, "C7": 0.29, "C11": 0.29}, "work_function_eV": {"the_layer_alone": 3.69, "with_it": 3.08}, "wavenumbers_cm-1": "182i 51 54 67 117 154 163 231 243 256 287 302 326 408 415 476 528 647 793 821 982 983 1034 1076 1077 1108 1122 1195 1207 1227 1230 1231 1323 1386 1389 1420 1427 1427 1430 1446 1451 1457 2920 2924 2928 3007 3011 3015 3038 3044 3046", "to_the_nearest_spectators_Å": ["H13–H(l) 2.15", "H3–H(l) 2.23"], "structure_Å": "Al1 0.00 0.00 1.05; C2 1.23 1.47 3.29; H3 0.75 2.35 2.86; H4 2.18 1.30 2.77; H5 1.42 1.64 4.37; N6 0.35 0.29 3.11; C7 -0.94 0.52 3.80; H8 -0.77 0.70 4.87; H9 -1.45 1.38 3.35; H10 -1.58 -0.37 3.67; C11 1.02 -0.91 3.67; H12 0.37 -1.79 3.54; H13 1.96 -1.09 3.13; H14 1.23 -0.76 4.74; H15 2.02 -1.66 0.72; H16 -0.22 -1.75 1.26; H17 -1.72 0.18 1.23; Cu(s) 0.06 -0.13 -1.46; Al(s) 2.42 -0.21 -0.29; Al(s) 0.08 -2.37 -0.38; Al(s) -0.12 2.32 -0.47; Al(s) -2.32 -0.15 -0.39; Al(s) 2.76 -3.21 -0.14; H(l) 3.71 -2.32 2.98; H(l) -0.56 4.11 2.44"}}, "notes": ["Some of the clean face's values are from a cell of another width."], "run_times": ["a search for a fragment's layers with the learned potential PET-MAD (250 atoms): 6,349 s on 16 vCPUs (AMD EPYC).", "anneals by molecular dynamics, and relaxations with a learned potential, and not DFT (138 atoms): 85 s on one shared H100.", "relaxations with a learned potential, and not DFT (138 atoms): 3 s on one shared H100.", "rev-vdW-DF2 relaxation of a slab in our DFT code, 4 runs (138 atoms): 132 to 408 s each on 16 vCPUs (AMD EPYC).", "rev-vdW-DF2 single point on a slab in our DFT code, with a search for lower electronic states, 4 runs (138 to 155 atoms): 54 to 561 s each on 16 vCPUs (AMD EPYC, Intel Xeon).", "a search for a fragment's poses with the learned potential PET-MAD (127 atoms): 2,120 s on 16 vCPUs (Intel Xeon).", "a search for a step's saddles with the learned potential PET-MAD, 2 runs (127 to 155 atoms): 2,092 to 4,699 s each on 16 vCPUs (AMD EPYC, Intel Xeon).", "a search for a fragment's poses among spectators with the learned potential PET-MAD (155 atoms): 1,604 s on 16 vCPUs (AMD EPYC).", "rev-vdW-DF2 search for a saddle and its ends in our DFT code, with the learned potential PET-MAD choosing the steps (155 atoms): 2,426 s on 16 vCPUs (Intel Xeon).", "r²SCAN+rVV10 single point on a slab in our DFT code, with a search for lower electronic states, 2 runs (138 to 155 atoms): 241 to 315 s each on 16 vCPUs (AMD EPYC, Intel Xeon).", "optB88-vdW single point on a slab in our DFT code, with a search for lower electronic states, 2 runs (138 to 155 atoms): 93 to 137 s each on 16 vCPUs (AMD EPYC, Intel Xeon).", "RPBE single point on a slab in our DFT code, with a search for lower electronic states, 2 runs (138 to 155 atoms): 61 to 80 s each on 16 vCPUs (AMD EPYC).", "rev-vdW-DF2 force constants of an adsorbate by finite differences in our DFT code, 3 runs (155 atoms): 782 to 1,518 s each on 16 vCPUs (AMD EPYC, Intel Xeon)."]}